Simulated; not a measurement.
{"formula": "Bi2Sn2S5", "space_group": "P-3m1", "property": "electric field gradients and quadrupole couplings", "method": {"name": "r²SCAN+rVV10", "program": "dft", "known_error": "In our tests on 74 crystals, 83 quadrupole couplings of various elements lay typically 10% from the measured ones, and within 25% four times in five, though small ones can be far off."}, "notes": ["The gradients are for atoms at rest. Vzz is the tensor's principal value of largest size. A coupling is the size of eQVzz/h, for the isotope's tabulated quadrupole moment Q (Stone, IAEA, INDC(NDS)-0833, 2021, and for Bi arXiv:2503.19488). A site's number counts its element's sites in the structure's order. The gradients are calculated with harder PAW data than usual, which can change the gradients at elements other than Bi by about a tenth.", "Spin–orbit coupling is left out, which can move the gradients at and beside Bi and Sn. In our tests it moved some heavy elements' by next to nothing, and Bi's in Bi₂Se₃ by over half.", "The remaining notes are on the crystal's structure and ground state.", "The ground state's two gaps alone don't show whether spin–orbit coupling has inverted the bands.", "Without spin–orbit coupling, the gap in r²SCAN+rVV10 of a compound of Pb, Bi or Po can be far wider than the real one, as it is in PbTe and Bi₂Te₃.", "With spin–orbit coupling a gap in r²SCAN+rVV10 is usually too narrow, unless the bands are inverted, so it needn't be nearer the real one than the gap without."], "values": {"sites": {"Bi": {"Vzz_1e21_V_per_m2": 0.35, "asymmetry": 0.0, "Vzz_axis": "along c", "isotope": "209Bi", "quadrupole_coupling_size_MHz": 3.57, "highest_NQR_line_MHz": 0.595}, "Sn": {"Vzz_1e21_V_per_m2": -0.172, "asymmetry": 0.0}, "S1": {"Vzz_1e21_V_per_m2": 1.08, "asymmetry": 0.0, "isotope": "33S", "quadrupole_coupling_size_MHz": 1.82, "highest_NQR_line_MHz": 0.908}, "S2": {"Vzz_1e21_V_per_m2": -3.8, "asymmetry": 0.0, "isotope": "33S", "quadrupole_coupling_size_MHz": 6.38, "highest_NQR_line_MHz": 3.19}, "S3": {"Vzz_1e21_V_per_m2": 1.89, "asymmetry": 0.0, "isotope": "33S", "quadrupole_coupling_size_MHz": 3.17, "highest_NQR_line_MHz": 1.59}}}, "structure": {"cell": {"a": 4.047, "c": 16.063}, "sites": [["Bi", "2c", 0, 0, 0.3269], ["Sn", "2d", "1/3", "2/3", 0.1063], ["S", "1a", 0, 0, 0], ["S", "2d", "1/3", "2/3", 0.4142], ["S", "2d", "1/3", "2/3", 0.79]], "relaxed_in": "r²SCAN+rVV10", "starting_structure": "a calculated one, made by putting other elements into a structure from the Materials Project or the Crystallography Open Database and relaxing it with the learned potential PET-OMat"}, "ground_state": {"method": "r²SCAN+rVV10", "program": "dft", "energy_above_hull_meV_per_atom": 58, "magnetic_order": "none"}, "notes_on_the_results": {"notes": ["By Löwdin's projections, Bi's p orbital along the axis of Vzz holds 0.74 electrons, and the two across it 0.74 each on average. These counts move charge from anions to cations, so they compare only between sites with like neighbours, and to about 0.03 electron. In our tests an imbalance of under 0.2 electron followed the gradient poorly."]}, "run_times": {"this_property": ["r²SCAN+rVV10 single point with electric field gradients (9 atoms, 225 k-points, 800 eV cutoff): 29 s on 4 vCPUs (AMD EPYC).", "r²SCAN+rVV10 single point (9 atoms, 225 k-points): 16 s on 4 vCPUs (AMD EPYC).", "Together these used 3.0 vCPU-minutes."]}}